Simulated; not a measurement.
{"formula": "La4Ag2N", "space_group": "P2_1/m", "property": "Bader charges", "method": {"name": "r²SCAN, with Bader's analysis of the density", "program": "our DFT code", "known_error": "In our tests on over 100 crystals, our DFT code's and VASP's mean charges of an element differed by 0.01 e in the median, and by about 0.3 e at most, in perchlorates, where our DFT code's match a calculation with all the electrons."}, "notes": ["Sites are numbered by element in the order of the structure's list, and are given only where an element's atoms differ by 0.05 e or more.", "A Bader charge is not an oxidation state: in a salt it's usually smaller, and in an alloy it also counts how the atoms share the space.", "Our own script averages the atoms' charges, and gives any maximum of the density on a bond between two like atoms of a non-metal or metalloid to those atoms.", "Electrons between the atoms, as in an electride, count as an atom's unless the density has a maximum there."], "caution": "The crystal's structure or ground state is in some doubt; see the notes after the results.", "structure": {"cell": {"a": 7.309, "b": 7.349, "c": 8.234, "beta": 106.57}, "sites": [["La", "2e", 0.0847, 0.25, 0.3833], ["La", "2e", 0.0854, 0.25, 0.9109], ["La", "4f", 0.482, 0.0062, 0.2434], ["Ag", "2e", 0.7302, 0.25, 0.062], ["Ag", "2e", 0.7383, 0.25, 0.5548], ["N", "2e", 0.2587, 0.25, 0.1911]], "relaxed_in": "r²SCAN", "starting_structure": "a calculated one from the Alexandria database"}, "values": {"mean_charges_e": {"La": 1.27, "Ag": -1.68, "N": -1.74}, "charges_of_unlike_sites_e": {"La1": 1.23, "La2": 1.27, "La3": 1.3, "Ag1": -1.73, "Ag2": -1.62}, "mean_basin_volumes_Å3": {"La": 29.2, "Ag": 39.4, "N": 16.5}}, "ground_state": {"method": "r²SCAN", "program": "our DFT code", "energy_above_hull_meV_per_atom": 71, "magnetic_order": "ferromagnetic", "kind_of_order_is_decided_in_this_method": false}, "notes_on_the_results": {"notes": ["The remaining notes are on the crystal's structure and ground state.", "Another structure of this formula, one from Alexandria in space group C2/m, lies 58 meV per atom below the crystal.", "The magnetic order is undecided, since a rougher run with opposed spins, which are slight within the atomic spheres, ended near or below parallel spins and wasn't followed up. DFT often gives a metal weak moments that the real one lacks, so this one's may not be real."]}, "run_times": {"this_property": ["Our DFT code, r²SCAN single point with Bader charges (14 atoms, 252 k-points, spin-polarised): 70 s on 16 vCPUs (AMD EPYC)."]}}